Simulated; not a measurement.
{"formula": "Li2CoGeO4", "space_group": "Pc", "property": "effective masses", "method": {"name": "r²SCAN+U without spin–orbit coupling or phonons, as the bare bands' conductivity masses, averaged over each edge's carriers at 300 K", "program": "The DFT code and BoltzTraP2 26.3.1"}, "notes": ["A carrier's mass is the harmonic mean over directions.", "The distance to the next band is the least at one k-point, among the states within 0.1 eV of the edge.", "The moments are held in their order, which a real crystal may have lost at 300 K. Another order, even of nearly the same energy, can halve or double a heavy mass.", "Values are capped at 50 mₑ. A heavier mass is only rough, and the interpolation's noise can make it far too light.", "These masses can depend strongly on the U, and with the same U two codes differed by a quarter in one of our tests. Real carriers in such a crystal may hop as small polarons, which are left out.", "The remaining notes are on the crystal's structure and ground state.", "In our tests on oxides, the gap in r²SCAN with a U missed measured ones by 0.5 eV on average, and was about as often too wide as too narrow.", "r²SCAN+U can choose the wrong magnetic order, or give one to a crystal that really has none."], "caution": "Some of these results are doubtful; see the notes after them.", "values": {"electron_mass_mₑ": 0.48, "electron_masses_by_direction_mₑ": {"at 11° from a": 0.47, "across that direction": 0.49}, "electron_density_of_states_mass_mₑ": 0.47, "effective_density_of_conduction_states_at_300_K_per_cm3": 8.2e+18, "distance_to_the_next_conduction_band_of_its_spin_eV": 0.81, "hole_mass_mₑ": 39, "hole_masses_by_direction_mₑ": {"along c": 23, "along b": "over 50", "normal to the bc plane": "over 50"}, "hole_density_of_states_mass_mₑ": 16, "effective_density_of_valence_states_at_300_K_per_cm3": 1.7e+21, "distance_to_the_next_valence_band_of_its_spin_eV": 0.0}, "structure": {"cell": {"a": 5.021, "b": 5.459, "c": 8.085, "beta": 128.3}, "sites": [["Li", "2a", 0, 0.1626, 0], ["Li", "2a", 0.2507, 0.3273, 0.7513], ["Co", "2a", 0.7443, 0.3348, 0.2457], ["Ge", "2a", 0.4938, 0.1676, 0.5002], ["O", "2a", 0.1429, 0.1746, 0.5005], ["O", "2a", 0.3739, 0.3229, 0.2716], ["O", "2a", 0.6068, 0.1371, -0.001], ["O", "2a", 0.8371, 0.3187, 0.7288]], "relaxed_in": "r²SCAN+U (U = 2.3 eV on Co)", "starting_structure": "a calculated one from the Alexandria database"}, "ground_state": {"method": "r²SCAN+U", "program": "dft", "energy_above_hull_meV_per_atom": 0, "magnetic_order": "antiferromagnetic"}, "notes_on_the_results": {"notes": ["Holes: 22.9 mₑ along c, 54 along b and 70 normal to the bc plane, with a harmonic mean of 39.2. Their density-of-states mass, with all bands and valleys, is 16.3 mₑ. At the edge's own wavevector, the next band of its spin lies 0.13 eV lower. Among the states within 0.1 eV of the edge, that vertical distance falls to zero.", "The magnetic cell is twice as large as the crystal's primitive cell. That folds the bands, so the next band can be the same one, brought from another wavevector.", "The interpolation failed our checks on a uniform k-mesh of 150 points, so these masses are from one of 420, with any finer points near the band edges."], "on_the_method": {"known_error": "We have no test on magnets or on bands as narrow as its holes', whose masses depend strongly on the functional and the U, and whose real carriers often hop as small polarons."}}, "run_times": {"this_property": ["r²SCAN+U single point with band energies, 10 runs (32 atoms, 120 k-points, spin-polarised): from 48 s (bands at 92 k-points) to 6.7 min (bands at 320 k-points) on 16 vCPUs, summing to 32 min.", "BoltzTraP2, band interpolation and Boltzmann transport, 2 runs (32 atoms, 10 bands): 9 s (233 irreducible k-points) and 20 s (692 irreducible k-points) on 4 vCPUs (AMD EPYC).", "Together these used 8.7 vCPU-hours."]}}